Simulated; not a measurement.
{"material": "amorphous SiO₂/largely crystalline HfO₂ with an oxide layer of Pa, at 3.6×10¹⁴ cations/cm²", "family": "thinner and thicker dipole layers between amorphous silica and largely crystalline hafnia", "design": {"dopant": "Pa", "codopant": null, "share": 50, "cations": 4}, "added_cations_1e14_per_cm2": {"Pa": 3.63}, "method": "Learned potentials made this structure. NEP89 quenched the two films, and PET-MAD relaxed them, and then, with every mass set to 25 u, melted the middle of the stack at 5000 K, held it at 3200 K for 4.5 ps, cooled it to 1400 K in 9 ps and then to 100 K, and relaxed it. r²SCAN at 500 eV (PAW, Γ point, dipole correction) then relaxed it for up to 12 steps, towards 0.12 eV/Å. Atoms tagged 0 stayed where the potentials put them, and those tagged 2 moved as one body. The undoped stacks' and crystalline oxides' values were calculated beforehand in the DFT code, with the same PAW files. A threshold shift is the vacuum step of a blank, which is the same stack with a layer of HfO₂, less this stack's. The blank's layer has as many cations as this one. What HSE06 adds to the blank is taken from a blank with eight. No cell was tested for whether bonds still join the silica to the hafnia.", "check_against_measurements": "At this dose the method failed its check. With La, Al and Y, mean shifts from the blank were 0.165 V off, where predicting no shift gives 0.166, though the three came out in the measured order. From the stack with no layer, which wasn't the check's zero, they were 0.05 V off. The measured values were interpolated or scaled from other doses, and the other elements and quantities are unchecked at this one. No measured shift was compared for Pa.", "limits": "There is no silicon channel, gate metal or fixed charge, and the layer was put at the interface by hand. The potentials have no explicit long-range electrostatics. PET-MAD's energies favour large dipoles more than r²SCAN's do, so it probably exaggerates differences between layers. The slab's free faces can set its gap. The melt's height is fixed by an assumed volume for each oxide, which the added thickness mostly repeats.", "note": "This is one small glass. Its step scatters from glass to glass by 0.6 to 1.2 V, depending on the layer, so only the mean of many is a prediction. A state's shares are as the DFT code divides it among the atoms, and another division would give other shares.", "zero_of_the_shifts": "The blank only adds HfO₂ to HfO₂, which should shift nothing, yet its vacuum step lies 0.21 ± 0.05 V from that of the stack with no layer, for an unknown cause. So the zero of these shifts is unsure by about that much, and those from the blank were mostly more negative than the measured ones.", "threshold_shift_of_all_cells_V": {"mean": -0.233, "standard_error": 0.067, "cells": 126, "mean_from_the_stack_with_no_layer": -0.027}, "r2SCAN": {"vacuum_step_hafnia_less_silica_eV": -2.259, "slab_gap_eV": 2.747, "highest_filled_state_shares": {"Si": 0.02, "O": 0.74, "Hf": 0.0, "Pa": 0.25}, "lowest_empty_state_shares": {"Si": 0.0, "O": 0.17, "Hf": 0.02, "Pa": 0.81}, "threshold_shift_V": 1.328, "largest_force_left_eV_per_angstrom": 0.063, "dopants": {"Pa": {"effective_coordination_number": 4.67, "oxygen_bond_angstrom": 2.108, "share_of_its_oxygens_on_Si": 0.26, "share_of_its_oxygens_on_Hf": 0.58}}, "Si_O_Si_bridges": 43, "oxygens_on_one_Si": 10, "O_O_bonds": 0}, "structure_from_the_learned_potentials": {"cell_angstrom": [10.5, 10.5, 28.0], "elements": "Si O Si O O Si Si O Si O O O O Si O Si O O O O Si O Si O O Si Si Si O O O O Si O O Si O O O Si O O O Si O Si O O O O O O O Si Si O O O O O O O Si Si Si O Si O O Si O O O Hf O O O Hf Hf O Hf O O O O O O O O O O Hf O O O Hf O O O Hf O O O O O Hf O O O Hf O Hf O Hf Hf O Hf O O O O O Hf Hf O Hf Hf O O O Hf O Hf Hf O O Hf O O O Hf O Hf Hf Pa Pa O Pa O O O O Pa O O O O O", "tags": "00001100011011111111101000011110101011010100110101001100111000000000110012211121221212212221111111212211222122122122121112221111221221122122211111111111111111", "positions_angstrom": [[4.75, 7.036, 8.56], [2.42, 5.132, 5.814], [0.911, 1.338, 6.079], [9.968, 1.146, 5.31], [8.268, 1.192, 11.951], [7.557, 5.89, 9.222], [4.015, 5.354, 6.192], [6.361, 6.863, 8.77], [9.177, 10.267, 5.743], [10.424, 8.249, 9.853], [5.747, 0.35, 11.945], [8.077, 5.046, 7.913], [2.027, 6.17, 12.98], [4.38, 10.154, 12.474], [7.195, 4.6, 10.112], [9.444, 7.848, 11.047], [3.103, 4.933, 10.273], [5.992, 9.791, 16.865], [4.498, 0.233, 9.13], [2.212, 8.908, 9.05], [1.78, 4.687, 9.384], [4.184, 5.686, 7.801], [3.636, 9.394, 9.707], [8.884, 2.545, 8.025], [4.571, 6.675, 5.404], [6.017, 2.934, 6.167], [1.333, 4.062, 6.408], [6.774, 1.434, 11.413], [8.339, 9.958, 15.496], [0.006, 4.056, 12.86], [3.379, 9.811, 11.255], [9.097, 10.41, 7.383], [0.901, 3.042, 11.848], [2.568, 8.235, 5.423], [3.649, 0.601, 13.522], [8.727, 3.839, 7.052], [9.361, 9.375, 11.731], [6.846, 1.347, 9.783], [7.56, 3.459, 5.962], [9.504, 5.41, 13.006], [10.188, 4.301, 6.415], [5.556, 5.406, 11.9], [1.618, 2.688, 5.573], [0.97, 7.788, 8.776], [1.204, 6.189, 8.989], [9.598, 0.492, 11.365], [4.386, 8.223, 7.5], [0.319, 1.497, 11.858], [6.209, 0.022, 7.419], [9.682, 0.637, 9.764], [0.701, 8.116, 7.241], [10.209, 9.089, 5.223], [0.799, 3.755, 10.362], [5.347, 4.62, 15.178], [6.171, 10.5, 5.789], [0.667, 1.459, 7.679], [8.374, 6.941, 10.183], [4.699, 3.556, 14.125], [4.316, 7.851, 9.901], [5.818, 1.536, 5.328], [7.659, 10.104, 5.213], [1.819, 3.884, 7.929], [4.148, 8.184, 5.877], [5.887, 1.155, 8.529], [1.2, 8.951, 5.937], [4.926, 4.071, 5.775], [9.696, 1.158, 8.269], [5.078, 9.391, 5.288], [2.42, 3.175, 12.433], [6.818, 4.437, 11.658], [1.77, 10.483, 5.949], [5.759, 2.565, 7.738], [4.797, 6.011, 14.471], [4.133, 2.532, 22.362], [0.132, 9.536, 20.774], [0.961, 5.599, 16.999], [1.62, 2.607, 17.389], [5.2, 9.594, 18.693], [6.799, 7.782, 21.26], [1.038, 9.913, 17.074], [4.135, 6.031, 22.361], [2.99, 0.783, 22.784], [9.689, 5.549, 14.602], [5.432, 7.78, 22.732], [8.69, 9.036, 17.874], [0.135, 6.034, 20.774], [5.383, 9.534, 20.776], [8.753, 6.12, 17.359], [0.18, 4.282, 22.729], [7.909, 2.532, 20.971], [7.911, 6.032, 20.969], [2.714, 4.416, 17.437], [1.074, 2.194, 14.585], [3.303, 8.239, 15.378], [4.769, 4.458, 16.719], [2.592, 0.735, 17.507], [6.918, 2.319, 17.175], [9.64, 3.263, 16.595], [8.239, 4.282, 22.782], [10.311, 5.795, 18.672], [5.38, 2.533, 20.775], [2.991, 7.783, 22.783], [2.419, 4.273, 15.38], [0.728, 7.767, 18.851], [0.13, 2.531, 20.771], [9.384, 2.531, 22.359], [2.988, 4.283, 22.787], [1.244, 0.825, 19.202], [5.43, 4.281, 22.732], [9.387, 9.531, 22.362], [4.025, 3.989, 18.953], [9.384, 6.031, 22.359], [0.183, 0.783, 22.731], [7.915, 4.158, 17.134], [1.548, 4.282, 21.258], [2.661, 9.533, 20.972], [0.456, 3.938, 15.18], [5.383, 6.032, 20.774], [9.304, 1.004, 18.325], [6.602, 4.389, 18.9], [3.369, 9.228, 17.961], [8.241, 0.784, 22.786], [4.135, 9.532, 22.361], [6.798, 0.782, 21.261], [9.205, 4.115, 18.944], [10.36, 9.75, 18.688], [5.269, 5.984, 18.496], [4.899, 8.774, 13.182], [2.658, 2.533, 20.973], [2.662, 6.031, 20.972], [5.396, 2.554, 18.618], [5.431, 0.784, 22.733], [1.547, 0.782, 21.257], [3.067, 2.276, 14.365], [3.35, 6.384, 17.978], [7.91, 9.533, 20.978], [1.55, 7.782, 21.258], [3.692, 1.61, 16.161], [8.241, 7.779, 22.786], [0.182, 7.784, 22.73], [6.797, 4.282, 21.258], [1.283, 4.364, 19.164], [7.705, 0.348, 17.146], [0.023, 2.602, 18.614], [8.77, 7.86, 15.812], [1.999, 7.819, 16.855], [7.39, 7.538, 14.336], [3.567, 5.332, 12.438], [5.923, 6.939, 16.781], [6.343, 2.914, 11.877], [6.95, 4.59, 15.432], [6.072, 7.78, 19.18], [5.428, 8.051, 15.07], [8.056, 4.871, 12.576], [0.296, 7.921, 15.562], [9.862, 6.806, 12.237], [4.102, 1.003, 18.81], [6.597, 0.656, 19.122]]}, "structure_after_r2SCAN": {"cell_angstrom": [10.5, 10.5, 28.0], "elements": "Si O Si O O Si Si O Si O O O O Si O Si O O O O Si O Si O O Si Si Si O O O O Si O O Si O O O Si O O O Si O Si O O O O O O O Si Si O O O O O O O Si Si Si O Si O O Si O O O Hf O O O Hf Hf O Hf O O O O O O O O O O Hf O O O Hf O O O Hf O O O O O Hf O O O Hf O Hf O Hf Hf O Hf O O O O O Hf Hf O Hf Hf O O O Hf O Hf Hf O O Hf O O O Hf O Hf Hf Pa Pa O Pa O O O O Pa O O O O O", "tags": "00001100011011111111101000011110101011010100110101001100111000000000110012211121221212212221111111212211222122122122121112221111221221122122211111111111111111", "positions_angstrom": [[4.75, 7.036, 8.56], [2.42, 5.132, 5.814], [0.911, 1.338, 6.079], [9.968, 1.146, 5.31], [8.095, 1.19, 12.0], [7.564, 5.903, 9.199], [4.015, 5.354, 6.192], [6.361, 6.863, 8.77], [9.177, 10.267, 5.743], [10.559, 8.264, 9.982], [5.544, 0.453, 12.024], [8.077, 5.046, 7.913], [1.797, 6.249, 12.821], [4.134, 10.284, 12.48], [7.163, 4.673, 10.161], [9.4, 7.899, 11.016], [2.964, 4.884, 10.281], [5.534, 9.818, 16.976], [4.489, 0.226, 9.116], [2.23, 8.889, 8.983], [1.663, 4.681, 9.363], [4.184, 5.686, 7.801], [3.625, 9.394, 9.672], [8.884, 2.545, 8.025], [4.571, 6.675, 5.404], [6.017, 2.934, 6.167], [1.333, 4.062, 6.408], [6.612, 1.487, 11.457], [7.956, 10.072, 15.616], [-0.327, 4.128, 12.824], [3.279, 9.816, 11.204], [9.097, 10.41, 7.383], [0.61, 3.14, 11.82], [2.568, 8.235, 5.423], [3.272, 0.784, 13.367], [8.727, 3.839, 7.052], [9.21, 9.416, 11.672], [6.757, 1.376, 9.838], [7.56, 3.459, 5.962], [9.241, 5.508, 13.029], [10.188, 4.301, 6.415], [5.326, 5.438, 11.864], [1.618, 2.688, 5.573], [0.97, 7.788, 8.776], [1.129, 6.18, 8.942], [9.424, 0.537, 11.357], [4.386, 8.223, 7.5], [0.103, 1.585, 11.853], [6.209, 0.022, 7.419], [9.578, 0.659, 9.765], [0.701, 8.116, 7.241], [10.209, 9.089, 5.223], [0.59, 3.825, 10.325], [4.865, 4.675, 15.287], [6.171, 10.5, 5.789], [0.667, 1.459, 7.679], [8.441, 6.988, 10.049], [4.222, 3.616, 14.226], [4.313, 7.857, 9.898], [5.818, 1.536, 5.328], [7.659, 10.104, 5.213], [1.819, 3.884, 7.929], [4.148, 8.184, 5.877], [5.887, 1.155, 8.529], [1.2, 8.951, 5.937], [4.926, 4.071, 5.775], [9.696, 1.158, 8.269], [5.078, 9.391, 5.288], [2.086, 3.277, 12.486], [6.623, 4.522, 11.66], [1.77, 10.483, 5.949], [5.759, 2.565, 7.738], [4.395, 6.076, 14.549], [3.53, 2.623, 22.5], [-0.47, 9.627, 20.911], [0.502, 5.767, 17.174], [1.147, 2.662, 17.531], [4.713, 9.694, 18.808], [6.196, 7.873, 21.397], [0.532, 9.94, 17.255], [3.532, 6.122, 22.499], [2.387, 0.874, 22.922], [9.377, 5.636, 14.635], [4.829, 7.872, 22.869], [8.185, 9.095, 17.961], [-0.468, 6.125, 20.911], [4.78, 9.626, 20.913], [8.279, 6.201, 17.438], [-0.423, 4.373, 22.866], [7.306, 2.623, 21.108], [7.308, 6.124, 21.106], [2.192, 4.491, 17.566], [0.595, 2.198, 14.59], [2.746, 8.169, 15.482], [4.23, 4.483, 16.807], [2.068, 0.794, 17.609], [6.426, 2.394, 17.313], [9.169, 3.34, 16.697], [7.636, 4.374, 22.919], [9.785, 5.883, 18.799], [4.777, 2.625, 20.913], [2.388, 7.874, 22.921], [1.882, 4.265, 15.519], [0.216, 7.852, 19.025], [-0.473, 2.622, 20.908], [8.782, 2.622, 22.496], [2.386, 4.374, 22.924], [0.688, 0.906, 19.34], [4.828, 4.372, 22.869], [8.784, 9.622, 22.5], [3.513, 4.072, 19.064], [8.781, 6.122, 22.496], [-0.42, 0.874, 22.868], [7.437, 4.234, 17.248], [0.945, 4.374, 21.395], [2.058, 9.624, 21.109], [-0.032, 3.905, 15.21], [4.78, 6.123, 20.912], [8.783, 1.081, 18.433], [6.086, 4.484, 19.015], [2.913, 9.307, 18.028], [7.638, 0.875, 22.924], [3.532, 9.624, 22.498], [6.195, 0.874, 21.398], [8.685, 4.19, 19.045], [9.813, 9.829, 18.831], [4.744, 6.062, 18.627], [4.552, 8.98, 13.382], [2.055, 2.624, 21.11], [2.059, 6.122, 21.109], [4.914, 2.648, 18.759], [4.828, 0.875, 22.87], [0.944, 0.873, 21.394], [2.6, 2.302, 14.387], [2.839, 6.454, 18.116], [7.307, 9.624, 21.115], [0.947, 7.874, 21.395], [3.092, 1.41, 16.105], [7.638, 7.871, 22.923], [-0.421, 7.875, 22.867], [6.194, 4.374, 21.395], [0.736, 4.437, 19.29], [7.229, 0.42, 17.217], [-0.49, 2.676, 18.733], [8.371, 7.947, 15.877], [1.503, 7.881, 17.038], [6.849, 7.669, 14.609], [3.325, 5.312, 12.417], [5.376, 6.979, 16.924], [6.206, 2.982, 11.9], [6.462, 4.613, 15.557], [5.532, 7.872, 19.322], [4.853, 8.129, 15.247], [7.758, 5.036, 12.666], [-0.153, 8.036, 15.674], [9.63, 6.892, 12.281], [3.598, 1.118, 18.849], [6.064, 0.746, 19.263]]}, "run_times": ["melt and quench of 2 cells with the learned potential PET-MAD, 64 runs (158 atoms): 2,570 to 5,644 s each on 4 vCPUs (AMD EPYC, Intel Xeon).", "r²SCAN relaxation, 128 runs (158 atoms): 248 to 4,506 s each on 16 vCPUs (AMD EPYC, Intel Xeon).", "HSE06 single point, 4 runs (158 atoms): 393 to 903 s each on 16 vCPUs (AMD EPYC, Intel Xeon)."]}